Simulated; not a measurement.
{"formula": "Ca5Cu2N4", "space_group": "P4/ncc", "property": "band gap under pressure", "method": {"name": "r²SCAN, from cells of slightly less and more volume with the shape and atoms relaxed, at 0 K", "program": "dft", "known_error": "In our tests of r²SCAN on nine mostly stiff crystals without moments, the gap's dE/d ln V was on average 1.0 eV from the measured one and its dE/dP 7 meV per GPa, though a soft crystal's error per GPa can be many times that."}, "caution": "Some of these results are doubtful; see the notes after them.", "structure": {"origin_choice": 2, "cell": {"a": 7.968, "c": 12.321}, "sites": [["Ca", "4c", 0.25, 0.25, 0.1386], ["Ca", "16g", 0.078, 0.6331, 0.0899], ["Cu", "8f", 0.0924, 0.9076, 0.25], ["N", "16g", 0.052, 0.6365, 0.895]], "relaxed_in": "r²SCAN", "starting_structure": "a calculated one from the Materials Project"}, "values": {"gap_slope_with_pressure_meV_per_GPa": -8.4, "gap_slope_with_log_volume_eV": 0.6, "least_direct_gap_slope_with_log_volume_eV": 0.65, "hydrostatic_bulk_modulus_GPa": 71.5}, "ground_state": {"method": "r²SCAN", "program": "dft", "energy_above_hull_meV_per_atom": 0, "band_gap_eV": 0.54, "magnetic_order": "none"}, "notes_on_the_results": {"notes": ["With 2% less and more volume (steps of 0.02 in ln V), and the shape and atoms relaxed, the pressure changes by +1.49 and −1.37 GPa, which is a bulk modulus of 71.5 GPa. Each 1% of volume changes a by 0.37% and c by 0.25%.", "The r²SCAN gap changes by −15 meV when squeezed and by +10 meV when stretched, so dE/d ln V is 0.60 eV and dE/dP is −8.4 meV per GPa.", "The least direct gap changes by −15 meV when squeezed and by +11 meV when stretched, so its dE/d ln V is 0.65 eV and its dE/dP is −9.1 meV per GPa.", "A slope of under 1 eV in the volume is within the method's error, so even its sign is unsure.", "The remaining notes are on the crystal's structure and ground state.", "At its size, the gap in r²SCAN is typically 20 to 40% too narrow, by our tests, and can be under half the real one."]}, "run_times": {"this_property": ["r²SCAN relaxation in a fixed cell, 5 runs (44 atoms, 75 k-points): from 22 s to 46 s (both of those: 4 steps) on 16 vCPUs, summing to 2.3 min.", "r²SCAN single point with band energies, 3 runs (44 atoms, 36 k-points): from 14 s (bands at 21 k-points) to 37 s (bands at 22 k-points) on 16 vCPUs, summing to 76 s.", "Together these used 57 vCPU-minutes."]}}